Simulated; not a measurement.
{"property": "core-level binding energies and their shifts (XPS)", "surface": "bare C54-TiSi₂(001)", "species": "OH (hydroxyl radical), adsorbed whole. Its O is bonded to 1 Ti of the surface.", "structure_from": "r²SCAN+rVV10 in our DFT code relaxed it, after a search with a learned potential. It's the lowest structure found in which the adsorbate stays whole, and its reactions, which may lead lower, weren't searched for. In that functional it lies at -4.37 eV from the clean slab and the free adsorbate.", "series": ["Core levels after adsorption of OHx on bare C54-TiSi₂(001), changing the number of H", "Core levels after adsorption of the radicals CH3, NH2, OH and F on bare C54-TiSi₂(001), changing the element", "Core levels after adsorption of OH on bare silicides and aluminides, changing the compound"], "slab": "The slab was cut from the bulk crystal, with 4 atomic layers. The lowest 2 are held at the bulk's places. Here its cell has 32 Ti, 64 Si, O and H in all, on 1.57 nm², which makes 0.64 of the added species per nm². This four-layer slab takes a slight (2×1) distortion, which is calculated and not a measured one. The clean face is metastable, as a rearranged form of a slab of 96 atoms lies about 1.1 eV lower in r²SCAN+rVV10.", "definition": "A binding energy is the energy that takes one electron out of that atom's core shell, with the other electrons relaxed and the nuclei held, as in the main line of an X-ray photoelectron spectrum (XPS). It counts from the Fermi level. For a shift from a gas, the clean face's work function is added. A shift is this line less the other, so that a positive one is a higher binding energy. Its initial-state part is the change in the depth of the shell's Kohn–Sham level without a hole, and its final-state part is the rest, which is negative where the hole is better screened. Satellites, multiplets and vibrations are left out.", "method": "Plane-wave PAW DFT in VASP 6.6.1, in r²SCAN, RPBE and PBEsol, all on that one structure, with a cutoff of 450 eV, real-space projectors, Gaussian smearing of 0.15 eV, a Γ-centred 3×3 mesh, and the Coulomb kernel cut off across the vacuum. The PAW files are Ti_sv, Si_GW, O and H. Each energy is the difference of two self-consistent total energies, with and without the hole (ΔSCF). The hole is spherical and has no spin, and the rest of the core is frozen. The runs have no spin. The electron goes to the Fermi level. Our own classical correction, for a charge and its mirror image with the calculated dipole, takes out the repulsion of the hole's periodic images. Charges are Bader's, from critic2, and count the hole's own. They're only a rough guide to a shift, since a hole makes its atom's basin swell, and the border between two atoms of one element moves easily. So a species' gain of Bader electrons overstates what the hole draws from the slab, most of all where its atom is bonded to the surface. A bond here is a distance within about 0.4 Å of the sum of two covalent radii.", "scale": "The calculation gives only differences, so each functional is made to match one measured line of each element, which no shift depends on: O 1s at 539.9 eV in H2O gas (as given by Ozaki et al., 2016); Ti 2p3/2 at 453.8 eV from the Fermi level in titanium (as given by the X-Ray Data Booklet); Si 2p3/2 at 107.1 eV in SiH4 gas (our estimate from the 107.3 eV that Ozaki et al., 2016 give for Si 2p, which we take for the doublet's centre).", "known_errors": "Our lab check was on faces of metals, clean and with atoms or small molecules. r²SCAN missed 19 measured shifts of the substrate's own top atoms by 0.07 eV on average, or 20% of their mean size (RPBE by 0.06 eV and PBEsol by 0.06 eV), and by 0.1 at most, and had the right sign in 15 of the 15 of 0.2 eV or more. It missed 34 binding energies by 0.20 eV on average, or 0.05% (RPBE by 0.26 eV and PBEsol by 0.27 eV), and by 0.7 at most. In a change of those from one species or surface to another it missed by 0.29 eV, or 23% of the changes' mean size. That met our own marks. It had no case like this one, with such a species on this sort of substrate, so these values' errors may be larger. The scale of Ti is set in a metallic crystal, and carries over to other materials less well. On such scales r²SCAN's binding energies of gases were off from measurements by -0.1 to +0.1 eV for Sn, -1.2 to -0.3 eV for Ti, -1.1 to -0.3 eV for Cr, +0.3 to +0.4 eV for Fe and +0.2 to +0.9 eV for Co (at most 0.3%), and no other element was tested. A distance between such a line and another element's has that error too, and shifts between like compounds should be surer. On the molecules by which we chose the PAW files, r²SCAN's shifts differed on average from those of all-electron PySCF, whose whole core relaxes, by 0.03 eV for O (2%; 8 molecules; 0.05 eV in the final-state part alone), 0.09 eV for Ti (3%; 3 molecules; 0.10 eV in the final-state part alone) and 0.18 eV for Si (7%; 6 molecules; 0.11 eV in the final-state part alone). In tests on Al, Cu or Ru, a line moved by 0.02 eV on average and 0.07 at most with the holes twice as far apart, at the same coverage (6 holes, in PBEsol); by 0.01 eV on average and 0.02 at most with a finer k-mesh (6 holes, in PBEsol); by 0.04 eV on average and 0.14 at most with a cutoff of 600 eV and exact projectors (6 holes, in r²SCAN). At the top of a tall species the holes' distance moved one by 0.11 eV. No thicker slab of a metal was tested. No shift of a surface species from a free molecule was checked against measurements, and such a one also has the error of the face's vacuum level. The lines are for this coverage, and include the field of the species in the other cells. In three PBEsol tests outside metals, a quarter of the coverage moved a line by 0.14 to 0.37 eV, or 14 to 27% of the species' change to the vacuum level. A line also depends on its structure: bonds 0.02 Å shorter moved one molecule's Hf 4f by 0.22 eV.", "substrate": {"about": "Its own lines are of a hole in a supercell of 108 atoms of the bulk crystal, at the slab's calculated lattice. The scales' crystals have lattices of their own, so even a pure metal's line can differ a little from the one that sets its scale.", "binding_energy_eV": {"Ti 2p3/2": {"r²SCAN": 453.35, "RPBE": 453.39, "PBEsol": 453.36}, "Si 2p3/2": {"r²SCAN": 98.97, "RPBE": 99.08, "PBEsol": 99.16}}, "clean_face's_work_function_eV": {"r²SCAN": 3.76, "RPBE": 3.66, "PBEsol": 3.84}, "work_function_with_the_species_in_r²SCAN_eV": 3.72}, "lines": [{"line": "O 1s", "atom": "O1", "which_is": "O in OH, bonded to H, and to Ti of the surface", "atoms_like_it_with_itself": 1, "bond_lengths_ang": {"H": [0.96], "surface Ti": [1.82]}, "height_over_the_clean_face's_outermost_heavy_atom_ang": 2.0, "binding_energy_eV": {"r²SCAN": 530.95, "RPBE": 530.92, "PBEsol": 531.03}, "shifts": [{"from": "free H2O's O bonded to 2 H", "eV": {"r²SCAN": -5.19, "RPBE": -5.32, "PBEsol": -5.03}, "initial-state_part_in_r²SCAN_eV": -0.47, "final-state_part_in_r²SCAN_eV": -4.72}], "in_r²SCAN": {"bader_charge_without_and_with_the_hole_e": [-1.25, -0.8], "species'_gain_of_bader_electrons_with_the_hole": 0.4, "correction_for_the_hole's_images_already_included_eV": -0.01}}, {"line": "Ti 2p3/2", "atom": "Ti2", "which_is": "surface Ti bonded to 8 Si, and to O of the species", "atoms_like_it_with_itself": 1, "bond_lengths_ang": {"Si": "2.65 to 2.98", "species O": [1.82]}, "height_over_the_clean_face's_outermost_heavy_atom_ang": 0.2, "binding_energy_eV": {"r²SCAN": 454.47, "RPBE": 454.43, "PBEsol": 454.4}, "shifts": [{"from": "the substrate's own line", "eV": {"r²SCAN": 1.11, "RPBE": 1.04, "PBEsol": 1.04}, "initial-state_part_in_r²SCAN_eV": 1.31, "final-state_part_in_r²SCAN_eV": -0.2}], "in_r²SCAN": {"bader_charge_without_and_with_the_hole_e": [1.51, 1.09], "correction_for_the_hole's_images_already_included_eV": 0.0}}], "agreement_of_the_functionals": {"shifts_whose_sign_they_agree_on": 2, "shifts_whose_sign_they_disagree_on": 0, "their_mean_span": "0.18 eV, or 6% of the shifts' mean size"}, "clean_face's_top_atoms'_binding_energies_in_r²SCAN_eV": ["Ti bonded to 8 Si, 0.1 Å deep: 453.74", "Ti bonded to 10 Si, 2.2 Å deep: 453.35", "Ti bonded to 10 Si, 2.1 Å deep: 453.68"], "structure": {"about": "In Å, with z along the outward normal. The atoms with lines are numbered, and the rest of the species and the slab's nearest atoms follow.", "cell_ang": [[12.547, 0.0, 0.0], [-1.763, 12.492, 0.0], [0.0, 0.0, 20.0]], "atoms": ["O1 0.00 0.00 0.00", "Ti2 -0.09 0.05 -1.82", "H 0.02 -0.64 0.72", "Si -0.96 2.55 -2.05", "Si 0.36 -1.24 -4.10", "Si -0.58 1.37 -4.15", "Si -1.82 -2.11 -2.08", "Si 2.67 -0.64 -2.07", "Si 0.82 -2.65 -1.96", "Si 1.61 2.41 -2.08", "Si -2.99 0.72 -2.07", "Ti 2.12 0.87 -4.08", "Ti -2.38 -0.68 -4.12"]}, "run_times": ["the ground state of a slab in VASP, in PBEsol and then RPBE and then r²SCAN (98 atoms): 3,074 s on 16 vCPUs (AMD EPYC).", "a core hole of a slab in VASP, in PBEsol and then RPBE and then r²SCAN, 2 runs (98 atoms): 2,968 to 3,510 s each on 16 vCPUs (AMD EPYC, Intel Xeon)."]}